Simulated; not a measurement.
{"formula": "MnPd5Sn3", "space_group": "P6_3/mcm", "property": "Mössbauer parameters", "of": {"nucleus": "119Sn"}, "method": {"name": "r²SCAN", "program": "dft", "known_error": "In our tests its isomer shifts missed 27 measured ones by 0.12 mm/s on average, and its splittings were typically a quarter off, and too large for tin(II)."}, "notes": ["The parameters are for atoms at rest. Velocities are for the γ ray of 23.87 keV. The splitting has the sign of eQVzz, for the excited level's tabulated quadrupole moment Q of −132 mb (Stone, IAEA, INDC(NDS)-0833, 2021).", "The hyperfine field rests on the calculated magnetic order, leaves out its orbital and dipolar parts, and isn't given as a value. At Sb in Pd₂MnSb it was 15% too large (Phys. Rev. C 13, OSTI 7362589).", "The isomer shift is against CaSnO₃ or SnO₂, from the density at the nucleus by a straight line that is fitted to the measured shifts of 27 sites. How well it ranks similar crystals hasn't been tested.", "Spin–orbit coupling is left out, which can move the gradients at and beside Sn. In our tests it moved some heavy elements' by next to nothing, and Bi's in Bi₂Se₃ by over half.", "The gradients are those of the magnetic state, whose order, uneven filling of the orbitals or slight distortion can give a site a gradient or an asymmetry that the structure's symmetry forbids.", "The remaining notes are on the crystal's structure and ground state.", "r²SCAN can give a metal moments that are too large, or that the real one lacks, and can choose the wrong order."], "structure": {"cell": {"a": 7.867, "c": 5.695}, "sites": [["Mn", "2b", 0, 0, 0], ["Pd", "4d", "1/3", "2/3", 0], ["Pd", "6g", 0.3037, 0, 0.25], ["Sn", "6g", 0.6408, 0, 0.25]], "relaxed_in": "r²SCAN", "starting_structure": "a calculated one from the Alexandria database"}, "values": {"sites": {"Sn": {"isomer_shift_mm_per_s": 1.55, "quadrupole_splitting_mm_per_s": -1.15, "Vzz_1e21_V_per_m2": 13.8, "asymmetry": 0.09, "Vzz_axis": "along c (towards a neighbouring Pd)", "contact_hyperfine_field_T": null}}}, "ground_state": {"method": "r²SCAN", "program": "dft", "energy_above_hull_meV_per_atom": 46, "magnetic_order": "ferromagnetic"}, "notes_on_the_results": {"notes": ["At Sn the calculation gives a contact hyperfine field of −7.1 T, counted as positive along the crystal's net spin moment.", "By Löwdin's projections, Sn's valence shell holds 1.38 s and 2.83 p electrons, of which the p orbital along the axis of Vzz holds 0.85 electrons, and the two across it 0.99 each on average. These counts move charge from anions to cations, so they compare only between sites with like neighbours, and to about 0.03 electron. In our tests an imbalance of under 0.2 electron followed the gradient poorly. In a few test crystals an s electron was worth about +3.6 mm/s of shift, and a p electron −0.4."]}, "run_times": {"this_property": ["r²SCAN single point with electric field gradients, 2 runs (18 atoms, spin-polarised): 37 s (441 k-points) and 62 s (704 k-points) on 16 vCPUs (AMD EPYC).", "r²SCAN single point (18 atoms, 432 k-points, spin-polarised): 87 s on 16 vCPUs (Intel Xeon).", "Together these used 50 vCPU-minutes."]}}